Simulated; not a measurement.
{"series": "Capture at the levels of O_i–O_i in β-Ga₂O₃", "what_changes": "the charge", "about": "These values are gathered from the members' own records, and the series may have further members that aren't given here. A pair of members is compared in the methods that have both. The methods disagree on it if two put it in opposite orders, each by more than any stated margin, and it's otherwise too close to tell if one is within that margin. Signs are counted likewise. A percentage is null where the mean size is within the margin. Agreement between methods doesn't show that they're right.", "quantities": [{"quantity": "the level above the valence band, in eV", "methods_and_checks": ["DFT, in supercells of 120 to 224 sites, with the screened hybrid HSE06, r²SCAN with 1/ε∞ of exact exchange (DD-r²SCAN), the middle-range hybrid HISS and plain r²SCAN. Each has its own band edges and its own curves, along the line between the two charges' minima. A small v is a vacancy. HSE06's levels passed their lab check, missing 55 measured ones, mostly in Si, Ge and GaN, by 0.13 eV on average (10% of the gap), while HISS's and r²SCAN's failed it. HSE06's differences within a host missed by 0.14 eV, nearly their own mean size, its only three in oxides were about 0.4 eV too shallow, and no gate oxide or silicon nitride was checked."], "members": [{"member": "(+1/0)", "note": "+1 is never the stable charge. Its own record has further notes.", "HSE06": 1.31, "DD-r²SCAN": 1.95, "HISS": 1.82, "r²SCAN": 0.66}, {"member": "(-1/-2)", "note": "-1 is never the stable charge.", "HSE06": 2.55, "DD-r²SCAN": 3.26, "HISS": 3.17, "r²SCAN": 1.68}], "agreement": {"margin": 0.03, "all methods": {"on_each_member's_sign": {"disagree": 0}, "on_each_pair's_order": {"disagree": 0}}, "DD-r²SCAN against HSE06": {"on_each_member's_sign": {"disagree": 0}, "on_each_pair's_order": {"disagree": 0}, "mean_difference": 0.675, "mean_absolute_difference_as_percent_of_the_mean_size": 35.0, "mean_absolute_difference_in_changes_between_members_as_percent_of_their_mean_size": 5.6}, "HISS against HSE06": {"on_each_member's_sign": {"disagree": 0}, "on_each_pair's_order": {"disagree": 0}, "mean_difference": 0.565, "mean_absolute_difference_as_percent_of_the_mean_size": 29.3, "mean_absolute_difference_in_changes_between_members_as_percent_of_their_mean_size": 8.9}, "r²SCAN against HSE06": {"on_each_member's_sign": {"disagree": 0}, "on_each_pair's_order": {"disagree": 0}, "mean_difference": -0.76, "mean_absolute_difference_as_percent_of_the_mean_size": 39.4, "mean_absolute_difference_in_changes_between_members_as_percent_of_their_mean_size": 17.7}}}, {"quantity": "the mean of the two charges' relaxation energies, in eV", "methods_and_checks": ["DFT, in supercells of 120 to 224 sites, with the screened hybrid HSE06, r²SCAN with 1/ε∞ of exact exchange (DD-r²SCAN), the middle-range hybrid HISS and plain r²SCAN. Each has its own band edges and its own curves, along the line between the two charges' minima. A small v is a vacancy. These missed their lab check: 20 in HSE06, mostly in GaN, were too large by 0.17 eV on average (53% of their mean), as an offset and not a factor, though changes within a host were good to 28%."], "members": [{"member": "(+1/0)", "note": "+1 is never the stable charge. Its own record has further notes. r²SCAN's rests on an extended curve.", "HSE06": 1.3, "DD-r²SCAN": 1.47, "HISS": 1.57}, {"member": "(-1/-2)", "note": "-1 is never the stable charge. r²SCAN's rests on an extended curve.", "HSE06": 1.78, "DD-r²SCAN": 1.95, "HISS": 2.02, "r²SCAN": 1.54}]}, {"quantity": "the classical barrier to capturing an electron, in eV, where the level is in the gap and the curves give one under 2.5", "methods_and_checks": ["DFT, in supercells of 120 to 224 sites, with the screened hybrid HSE06, r²SCAN with 1/ε∞ of exact exchange (DD-r²SCAN), the middle-range hybrid HISS and plain r²SCAN. Each has its own band edges and its own curves, along the line between the two charges' minima. A small v is a vacancy. These missed their lab check: half of 16 in HSE06 were 0.12 to 2.3 eV where the measured activation energy is under 0.09, so a high one doesn't show that the real capture is slow."], "members": [{"member": "(+1/0)", "note": "+1 is never the stable charge. Its own record has further notes."}, {"member": "(-1/-2)", "note": "-1 is never the stable charge.", "HSE06": 0.02, "DD-r²SCAN": 0.0, "HISS": 0.0, "r²SCAN": 0.04}]}, {"quantity": "the classical barrier to capturing a hole, in eV, where the level is in the gap and the curves give one under 2.5", "methods_and_checks": ["DFT, in supercells of 120 to 224 sites, with the screened hybrid HSE06, r²SCAN with 1/ε∞ of exact exchange (DD-r²SCAN), the middle-range hybrid HISS and plain r²SCAN. Each has its own band edges and its own curves, along the line between the two charges' minima. A small v is a vacancy. These missed their lab check: half of 16 in HSE06 were 0.12 to 2.3 eV where the measured activation energy is under 0.09, so a high one doesn't show that the real capture is slow."], "members": [{"member": "(+1/0)", "note": "+1 is never the stable charge. Its own record has further notes. HISS's and r²SCAN's rest on an extended curve. In HSE06 the carrier moves to other atoms on the way to the valence band, and the curves follow it.", "HSE06": 0.02, "HISS": 0.02, "r²SCAN": 0.01}, {"member": "(-1/-2)", "note": "-1 is never the stable charge. HSE06's, DD-r²SCAN's, HISS's and r²SCAN's rest on an extended curve.", "r²SCAN": 0.05}]}]}